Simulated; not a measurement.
{"formula": "La3AgSnS7", "space_group": "P6_3", "property": "orbital make-up of the electronic states", "method": {"name": "r²SCAN, with Löwdin's projections of the states", "program": "our DFT code", "known_error": "In our tests on 61 crystals, our DFT code and VASP agreed within 0.05 eV on a centre and 1 point on a share nine times in ten, but another choice of orbitals often changes a share by 10 to 60% of itself, and typically moves a centre by 0.1 eV, or by 0.3 for an early metal's d and 0.7 for a metal's p."}, "notes": ["Our DFT code projects the states on free atoms' orbitals, made orthogonal by Löwdin's method, and our own script averages over energy, so counts and shares are approximate.", "A shell's centre is the mean energy of the middle 80% of its filled states, over all its element's atoms, and its marks are the means around their 10% and 90% points. Its count includes its share of the bonds, so a formally empty shell has one too.", "Energies are from the valence-band top, and states are counted down to −12 eV, or −17 for La 5d, Sn 5s, Sn 5p and S 3p. A shell may have gaps between its marks, so its centre is a mean and needn't be a level. Weight in a distant band can pull a mark far out, and the centre too.", "The shares of the highest filled and the lowest empty state are means over any states that are degenerate with them. Those within 0.3 eV can differ, since a flatter band nearby can outweigh that state.", "The rest of the states lies in shells that aren't named, such as most elements' outer s, or in no orbital, as between the atoms. Most metals' empty p shells aren't projected on, so their neighbours' counts and shares take in part of that weight.", "The d shell of La is wide enough to take in part of the neighbours' states, so its weight in the filled states can be too high.", "The f shell of La is empty in the free atom, so its count is mixed in from other states, and its weight in the filled states depends much on the projection.", "r²SCAN puts the empty f levels of La too low, so their share of the lowest empty states can be too high.", "These states are calculated without spin–orbit coupling, which would split Sn 5p.", "The remaining notes are on the crystal's structure and ground state.", "r²SCAN puts Cu's and Ag's filled d levels too high, so such a compound's gap is typically 0.6 to 1.1 eV too narrow, and can close."], "values": {"filled_shells": {"Ag 4d": {"electrons_per_atom": 9.8, "centre_eV": -3.6, "lower_mark_eV": -4.3, "upper_mark_eV": -1.3}, "La 5d": {"electrons_per_atom": 1.7, "centre_eV": null, "lower_mark_eV": null, "upper_mark_eV": -0.9}, "La 4f": {"electrons_per_atom": 0.2, "centre_eV": -1.37, "lower_mark_eV": -4.6, "upper_mark_eV": -0.3}, "Sn 5s": {"electrons_per_atom": 1.1, "centre_eV": -8.29, "lower_mark_eV": -13.0, "upper_mark_eV": -5.3}, "Sn 5p": {"electrons_per_atom": 2.0, "centre_eV": null, "lower_mark_eV": null, "upper_mark_eV": -2.1}, "S 3p": {"electrons_per_atom": 4.7, "centre_eV": -2.03, "lower_mark_eV": -4.3, "upper_mark_eV": -0.6}}, "shares_within_0.3_eV_of_the_valence_band_top_percent": {"S 3p": 79, "Ag 4d": 9, "La 5d": 5, "La 4f": 4, "the rest": 3}, "shares_within_0.3_eV_of_the_conduction_band_bottom_percent": {"La 5d": 28, "S 3p": 23, "Sn 5s": 20, "La 4f": 18, "Sn 5p": 1, "the rest": 9}, "shares_of_the_highest_filled_state_percent": {"S 3p": 80, "Ag 4d": 8, "La 4f": 5, "La 5d": 3, "the rest": 2}, "shares_of_the_lowest_empty_state_percent": {"S 3p": 29, "Sn 5s": 28, "La 4f": 17, "La 5d": 13, "Sn 5p": 1, "the rest": 12}}, "structure": {"cell": {"a": 10.486, "c": 6.049}, "sites": [["Ag", "2a", 0, 0, 0], ["La", "6c", 0.1311, 0.359, 0.0654], ["Sn", "2b", "1/3", "2/3", 0.6435], ["S", "2b", "1/3", "2/3", 0.2541], ["S", "6c", 0.0953, 0.5788, 0.8108], ["S", "6c", 0.1003, 0.2664, 0.5392]], "relaxed_in": "r²SCAN", "starting_structure": "a calculated one from the Materials Project"}, "ground_state": {"method": "r²SCAN", "program": "our DFT code", "energy_above_hull_meV_per_atom": 0, "magnetic_order": "none"}, "notes_on_the_results": {"notes": ["Part of La 5d lies far down, among the s bands, which pull its lower mark down to −11.5 eV, and can pull its centre too, which comes out at −3.24 eV, so neither is given as a value.", "Part of Sn 5p lies far down, among the s bands, which pull its lower mark down to −12.3 eV, and can pull its centre too, which comes out at −5.84 eV, so neither is given as a value."]}, "run_times": {"this_property": ["Our DFT code, r²SCAN single point with density of states (24 atoms, 36 k-points, 324-point k-mesh for the density of states): 56 s on 16 vCPUs (AMD EPYC)."]}}